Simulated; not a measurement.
{"formula": "RbLiO", "space_group": "Pnma", "property": "surface energy and band edges", "of": {"face": "(1 0 1)", "termination": "2 Rb, with O at 0.45 Å beneath it as cut"}, "method": {"name": "r²SCAN on a slab, with HSE06 for the band edges that are marked so", "program": "dft", "known_error": "In our tests on ten faces, ionisation energies were on average 0.4 eV off in HSE06 and 0.8 in r²SCAN, and up to 1.1 and 1.7 too low (MgO), and seven faces' affinities 0.3 and 0.4 eV off on average, and up to 0.9 and 1.2; the surface energy is untested."}, "notes": ["The band edges are the crystal's own, and leave out the face's states in the gap.", "The cut breaks 15.6 Rb–O (2.88 to 2.92 Å) bonds per nm², for the two new faces together.", "The slab is bare and stoichiometric. A learned potential (PET-OMat) chose its cut and starting positions, from which r²SCAN relaxed it, with its middle held. A reconstruction may have been missed.", "The remaining notes are on the crystal's structure and ground state.", "The gap in r²SCAN is typically 20 to 30% too narrow, by our tests."], "values": {"surface_energy_J_per_m2": 0.4, "ionisation_energy_eV": 2.59, "electron_affinity_eV": -0.42, "ionisation_energy_hse06_eV": 3.19, "electron_affinity_hse06_eV": -0.65, "filled_surface_states_above_valence_top_eV": 0.35, "tensile_surface_stress_averaged_over_directions_N_per_m": 0.5, "outer_atoms_move_out_from_slab_middle_A": {"Rb": -0.04}}, "structure": {"cell": {"a": 6.525, "b": 3.494, "c": 8.88}, "sites": [["Rb", "4c", 0.0027, 0.25, 0.1789], ["Li", "4c", 0.3977, 0.25, 0.0023], ["O", "4c", 0.187, 0.25, 0.5478]], "relaxed_in": "r²SCAN", "starting_structure": "a measured one from the Crystallography Open Database", "slab": {"atoms": 36, "thickness_A": 15.8, "surface_cell": {"a": 3.49, "b": 11.02, "gamma": 90.0}}}, "ground_state": {"method": "r²SCAN", "program": "dft", "energy_above_hull_meV_per_atom": 0, "magnetic_order": "none"}, "notes_on_the_results": {"notes": ["The slab's lowest empty level lies 1.0 eV below the crystal's conduction band. It isn't counted as a state of the face, since it is bound by under 0.7 eV, if at all, and so probably spreads into the vacuum."]}, "run_times": {"this_property": ["The learned potential PET-OMat, first guess at the structure, which DFT may not use (12 atoms): 9 s on 4 vCPUs (Intel Xeon).", "The learned potential PET-OMat, screening and relaxations of candidate slabs, 3 runs (at most 128 atoms): from 62 s (1 face) to 5.3 min (14 faces) on 16 vCPUs, summing to 7.5 min.", "r²SCAN relaxation in a fixed cell (24 atoms, 15 k-points, cell with vacuum, 5 steps): 38 s on 4 vCPUs (Intel Xeon 6975P-C).", "r²SCAN relaxation in a fixed cell, 5 runs (cell with vacuum): from 10 s (24 atoms, 10 k-points, 5 steps) to 43 s (60 atoms, 10 k-points, 8 steps) on 16 vCPUs (Intel Xeon), summing to 2.1 min.", "r²SCAN single point, 8 runs: from 8 s (12 atoms, 72 k-points) to 39 s (24 atoms, 24 k-points, cell with vacuum) on 4 vCPUs (Intel Xeon), summing to 2.5 min.", "r²SCAN single point, 4 runs (cell with vacuum): from 13 s (36 atoms, 12 k-points) to 23 s (60 atoms, 12 k-points) on 16 vCPUs (Intel Xeon), summing to 73 s.", "r²SCAN single point with band energies, 3 runs (cell with vacuum): from 27 s (36 atoms, 12 k-points, bands at 23 k-points) to 52 s (60 atoms, 12 k-points, bands at 23 k-points) on 16 vCPUs (Intel Xeon), summing to 2.1 min.", "r²SCAN single point with band energies, 2 runs (12 atoms, bands at 1 k-point): 8 s (32 k-points) and 8 s (54 k-points) on 4 vCPUs (Intel Xeon).", "HSE06 single point with band energies (12 atoms, 32 k-points, bands at 2 k-points): 12 s on 16 vCPUs (AMD EPYC).", "HSE06 single point, 3 runs (cell with vacuum): from 19 s (24 atoms, 8 k-points) to 67 s (36 atoms, 4 k-points) on 16 vCPUs, summing to 2.0 min.", "Together these used 4.3 vCPU-hours.", "These runs were for 3 cuts of its faces together."]}}